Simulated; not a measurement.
{"formula": "AlSiP", "space_group": "P3m1", "property": "relaxed structure and formation energy", "method": {"name": "r²SCAN", "program": "dft", "known_error": "On compounds other than oxides and halides in our tests, it missed measured formation enthalpies by 0.06 eV per atom and volumes by 1.6% on average. Its competing phases and elements may have used one too. Put on one zero, their energies agreed within 0.13 meV per atom in nine of ten, but about one magnetic run in fifty ended in another state."}, "notes": ["A learned potential took the relaxation's first steps, and DFT finished it. No distortion of lower symmetry was looked for, except any that an order of spins or orbitals brings, so the crystal may be unstable against one.", "The hull is built from a list of measured and predicted phases of these elements, in the same method. Most of those were relaxed by a learned potential and then loosely by DFT, which in a few left the potential's cell as it was.", "A label such as Al1 counts that element's sites, in the structure's order.", "The formation energy is relative to fcc Al, diamond Si and black P (measured enthalpies usually start from red P or else from white P, which lies higher).", "Our list of phases has no other structure of this formula, so none was compared.", "The gap in r²SCAN is typically 20 to 30% too narrow, by our tests."], "structure": {"cell": {"a": 3.865, "c": 9.527}, "sites": [["Al", "1a", 0, 0, 0], ["Al", "1b", "1/3", "2/3", 0.3331], ["Si", "1a", 0, 0, 0.7401], ["Si", "1c", "2/3", "1/3", 0.6586], ["P", "1b", "1/3", "2/3", 0.0863], ["P", "1c", "2/3", "1/3", 0.4181]], "relaxed_in": "r²SCAN", "before_relaxation": {"source": "a calculated one from the Alexandria database", "space_group": "P3m1", "cell": {"a": 3.881, "c": 9.574}, "sites": [["Al", "1a", 0, 0, 0], ["Al", "1b", "1/3", "2/3", 0.3332], ["Si", "1a", 0, 0, 0.7404], ["Si", "1c", "2/3", "1/3", 0.6588], ["P", "1b", "1/3", "2/3", 0.0864], ["P", "1c", "2/3", "1/3", 0.4184]]}}, "values": {"formation_energy_eV_per_atom": -0.439, "energy_above_hull_meV_per_atom": 58, "cohesive_energy_eV_per_atom": 4.32, "band_gap_eV": 1.29, "gap_is_direct": false, "least_direct_gap_eV": 2.27, "density_g_per_cm3": 2.32, "volume_Å3_per_atom": 20.54, "magnetic_order": "none", "dimensions_of_bonding": 3, "is_polar": true, "nearest_neighbours_Å": {"Si–P": 2.29, "Al–P": 2.35, "Si–Si": 2.36}, "neighbours": {"Al1": "3 P at 2.38 Å and 1 Si at 2.48 Å [AlP₃Si tetrahedron]", "Al2": "4 P (1 at 2.35 and 3 at 2.37 Å) [AlP₄ tetrahedron]", "Si1": "3 Si at 2.36 Å and 1 Al at 2.48 Å", "Si2": "1 P at 2.29 Å and 3 Si at 2.36 Å", "P1": "4 Al (1 at 2.35 and 3 at 2.38 Å) [PAl₄ tetrahedron]", "P2": "1 Si at 2.29 Å and 3 Al at 2.37 Å [PSiAl₃ tetrahedron]"}, "shortest_distances_of_other_pairs_Å": {"Al–Al": 3.86}, "lowest_mixture_of_other_formulas": [{"formula": "AlP", "space_group": "F-43m", "share_of_atoms": 0.667, "formation_energy_eV_per_atom": -0.746, "structure_is_from": "the Materials Project"}, {"formula": "Si", "share_of_atoms": 0.333}], "energy_above_that_mixture_meV_per_atom": 58}, "notes_on_the_results": {"notes": ["Through its 3 P, Al1 shares corners with 9 Al (Al–P–Al 109 to 110°). Through its 4 P, Al2 shares corners with 9 Al (Al–P–Al 109 to 110°). That count leaves out Si.", "No moments survive from a start with parallel spins.", "The band gap is indirect, from Γ to M. The least direct gap lies at a point near k = (0, 0.36, 0.27). Here k is in the reciprocal axes of the conventional cell."]}, "run_times": {"relaxation_and_ground_state": ["The learned potential PET-MAD, first guess at the structure, which DFT may not use (6 atoms): 12 s on 4 vCPUs (AMD EPYC).", "r²SCAN single point, 2 runs (6 atoms): 7 s (72 k-points, spin-polarised) and 7 s (400 k-points) on 4 vCPUs (AMD EPYC).", "r²SCAN relaxation (6 atoms, 72 k-points, 6 steps): 8 s on 4 vCPUs (AMD EPYC).", "r²SCAN single point with band energies, 4 runs (6 atoms, 72 k-points): from 4 s (bands at 12 k-points) to 8 s (bands at 77 k-points) on 4 vCPUs (AMD EPYC), summing to 23 s.", "Together these used 3.8 vCPU-minutes."]}}